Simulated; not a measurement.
{"series": "The ions of HfF₂₋ₙClₙ, in the gas", "what_changes": "the number of F ligands that Cl replaces, n", "about": "These values are gathered from the members' own records, and the series may have further members that aren't given here. A pair of members is compared in the methods that have both. The methods disagree on it if two put it in opposite orders, each by more than any stated margin, and it's otherwise too close to tell if one is within that margin. Signs are counted likewise. A percentage is null where the mean size is within the margin. Agreement between methods doesn't show that they're right.", "quantities": [{"quantity": "the vertical ionisation energy, in eV", "methods_and_checks": ["Single points in PySCF, in a triple-zeta basis with diffuse functions (quadruple zeta for CCSD(T)), on ωB97X-D3(BJ) structures, with a shared spin–orbit shift and, unless the value is vertical, zero-point energy. A member may never have been made. The check that follows covers only the members that are marked as within it. On 24 measured vertical ionisation energies of transition metals' compounds (d⁰ and d¹⁰ halides and oxides, metallocenes and two carbonyls), ωB97M-V is off by a mean of 0.22 eV (2.3%), which passes the limit of 5% that was set beforehand, as do its trends."], "members": [{"member": "HfF2", "ωB97M-V": 8.05, "PBE0-D3(BJ)": 7.84, "r²SCAN-D4": 7.84, "B2GP-PLYP-D3(BJ)": 7.94, "CCSD(T)": 8.1}, {"member": "HfFCl", "note": "In the reference determinant of CCSD(T), HfFCl is a mixture of spins (⟨S²⟩ is 0.48, against 0.00 for a pure singlet), which makes CCSD(T) less sure.", "ωB97M-V": 8.08, "PBE0-D3(BJ)": 7.93, "r²SCAN-D4": 7.92, "B2GP-PLYP-D3(BJ)": 7.95, "CCSD(T)": 8.03}, {"member": "HfCl2", "note": "In the reference determinant of CCSD(T), HfCl2 is a mixture of spins (⟨S²⟩ is 0.51, against 0.00 for a pure singlet), which makes CCSD(T) and B2GP-PLYP-D3(BJ) less sure.", "ωB97M-V": 8.28, "PBE0-D3(BJ)": 8.09, "r²SCAN-D4": 8.15, "B2GP-PLYP-D3(BJ)": 8.03, "CCSD(T)": 8.15}], "agreement": {"margin": 0.05, "all methods": {"on_each_member's_sign": {"agree": 3, "disagree": 0}, "on_each_pair's_order": {"agree": 1, "disagree": 1, "too_close_to_tell": 1}}, "PBE0-D3(BJ) against ωB97M-V": {"on_each_member's_sign": {"agree": 3, "disagree": 0}, "on_each_pair's_order": {"agree": 2, "disagree": 0, "too_close_to_tell": 1}, "mean_difference": -0.183, "mean_absolute_difference_as_percent_of_the_mean_size": 2.3, "mean_absolute_difference_in_changes_between_members_as_percent_of_their_mean_size": 26.1}, "r²SCAN-D4 against ωB97M-V": {"on_each_member's_sign": {"agree": 3, "disagree": 0}, "on_each_pair's_order": {"agree": 2, "disagree": 0, "too_close_to_tell": 1}, "mean_difference": -0.167, "mean_absolute_difference_as_percent_of_the_mean_size": 2.0, "mean_absolute_difference_in_changes_between_members_as_percent_of_their_mean_size": 34.8}, "B2GP-PLYP-D3(BJ) against ωB97M-V": {"on_each_member's_sign": {"agree": 3, "disagree": 0}, "on_each_pair's_order": {"agree": 2, "disagree": 0, "too_close_to_tell": 1}, "mean_difference": -0.163, "mean_absolute_difference_as_percent_of_the_mean_size": 2.0, "mean_absolute_difference_in_changes_between_members_as_percent_of_their_mean_size": 60.9}, "CCSD(T) against ωB97M-V": {"on_each_member's_sign": {"agree": 3, "disagree": 0}, "on_each_pair's_order": {"agree": 1, "disagree": 0, "too_close_to_tell": 2}, "mean_difference": -0.0433, "mean_absolute_difference_as_percent_of_the_mean_size": 0.9, "mean_absolute_difference_in_changes_between_members_as_percent_of_their_mean_size": 78.3}}}, {"quantity": "the adiabatic ionisation energy, in eV", "methods_and_checks": ["Single points in PySCF, in a triple-zeta basis with diffuse functions (quadruple zeta for CCSD(T)), on ωB97X-D3(BJ) structures, with a shared spin–orbit shift and, unless the value is vertical, zero-point energy. A member may never have been made. Each ion has the lowest form that any start reached. Other isomers weren't searched for, and may lie lower. The check that follows covers only the members that are marked as within it. On 23 measured adiabatic ionisation energies of transition metals' compounds (small oxides, carbonyls, Cp compounds and three monofluorides), ωB97M-V is off by a mean of 0.22 eV (2.9%), which passes the limit of 5% that was set beforehand, as do its trends."], "members": [{"member": "HfF2", "ωB97M-V": 7.78, "PBE0-D3(BJ)": 7.52, "r²SCAN-D4": 7.48, "B2GP-PLYP-D3(BJ)": 7.68, "CCSD(T)": 7.86}, {"member": "HfFCl", "note": "In the reference determinant of CCSD(T), HfFCl is a mixture of spins (⟨S²⟩ is 0.48, against 0.00 for a pure singlet), which makes CCSD(T) less sure.", "ωB97M-V": 7.66, "PBE0-D3(BJ)": 7.45, "r²SCAN-D4": 7.38, "B2GP-PLYP-D3(BJ)": 7.54, "CCSD(T)": 7.65}, {"member": "HfCl2", "note": "In the reference determinant of CCSD(T), HfCl2 is a mixture of spins (⟨S²⟩ is 0.51, against 0.00 for a pure singlet), which makes CCSD(T) and B2GP-PLYP-D3(BJ) less sure.", "ωB97M-V": 7.66, "PBE0-D3(BJ)": 7.4, "r²SCAN-D4": 7.34, "B2GP-PLYP-D3(BJ)": 7.46, "CCSD(T)": 7.61}], "agreement": {"margin": 0.05, "all methods": {"on_each_member's_sign": {"agree": 3, "disagree": 0}, "on_each_pair's_order": {"agree": 2, "disagree": 0, "too_close_to_tell": 1}}, "PBE0-D3(BJ) against ωB97M-V": {"on_each_member's_sign": {"agree": 3, "disagree": 0}, "on_each_pair's_order": {"agree": 2, "disagree": 0, "too_close_to_tell": 1}, "mean_difference": -0.243, "mean_absolute_difference_as_percent_of_the_mean_size": 3.2, "mean_absolute_difference_in_changes_between_members_as_percent_of_their_mean_size": 41.7}, "r²SCAN-D4 against ωB97M-V": {"on_each_member's_sign": {"agree": 3, "disagree": 0}, "on_each_pair's_order": {"agree": 2, "disagree": 0, "too_close_to_tell": 1}, "mean_difference": -0.3, "mean_absolute_difference_as_percent_of_the_mean_size": 3.9, "mean_absolute_difference_in_changes_between_members_as_percent_of_their_mean_size": 33.3}, "B2GP-PLYP-D3(BJ) against ωB97M-V": {"on_each_member's_sign": {"agree": 3, "disagree": 0}, "on_each_pair's_order": {"agree": 2, "disagree": 0, "too_close_to_tell": 1}, "mean_difference": -0.14, "mean_absolute_difference_as_percent_of_the_mean_size": 1.8, "mean_absolute_difference_in_changes_between_members_as_percent_of_their_mean_size": 83.3}, "CCSD(T) against ωB97M-V": {"on_each_member's_sign": {"agree": 3, "disagree": 0}, "on_each_pair's_order": {"agree": 2, "disagree": 0, "too_close_to_tell": 1}, "mean_difference": 0.00667, "mean_absolute_difference_as_percent_of_the_mean_size": 0.6, "mean_absolute_difference_in_changes_between_members_as_percent_of_their_mean_size": 108.3}}}, {"quantity": "the adiabatic electron affinity, in eV", "methods_and_checks": ["Single points in PySCF, in a triple-zeta basis with diffuse functions (quadruple zeta for CCSD(T)), on ωB97X-D3(BJ) structures, with a shared spin–orbit shift and, unless the value is vertical, zero-point energy. A member may never have been made. Each ion has the lowest form that any start reached. Other isomers weren't searched for, and may lie lower. The check that follows covers only the members that are marked as within it. On 36 measured adiabatic electron affinities of transition metals' compounds (mostly oxides and carbonyls, with only two halides), ωB97M-V is off by a mean of 0.20 eV (9.8%), which passes the limit of 12% that was set beforehand, as do its trends."], "members": [{"member": "HfF2", "ωB97M-V": 0.79, "PBE0-D3(BJ)": 0.91, "r²SCAN-D4": 0.85, "B2GP-PLYP-D3(BJ)": 0.83, "CCSD(T)": 0.77}, {"member": "HfFCl", "note": "In the reference determinant of CCSD(T), HfFCl is a mixture of spins (⟨S²⟩ is 0.48, against 0.00 for a pure singlet), which makes CCSD(T) less sure.", "ωB97M-V": 1.11, "PBE0-D3(BJ)": 1.13, "r²SCAN-D4": 1.09, "B2GP-PLYP-D3(BJ)": 1.15, "CCSD(T)": 1.17}, {"member": "HfCl2", "note": "In the reference determinant of CCSD(T), HfCl2 is a mixture of spins (⟨S²⟩ is 0.51, against 0.00 for a pure singlet), which makes CCSD(T) and B2GP-PLYP-D3(BJ) less sure.", "ωB97M-V": 1.25, "PBE0-D3(BJ)": 1.28, "r²SCAN-D4": 1.24, "B2GP-PLYP-D3(BJ)": 1.35, "CCSD(T)": 1.35}], "agreement": {"margin": 0.05, "all methods": {"on_each_member's_sign": {"agree": 3, "disagree": 0}, "on_each_pair's_order": {"agree": 3, "disagree": 0}}, "PBE0-D3(BJ) against ωB97M-V": {"on_each_member's_sign": {"agree": 3, "disagree": 0}, "on_each_pair's_order": {"agree": 3, "disagree": 0}, "mean_difference": 0.0567, "mean_absolute_difference_as_percent_of_the_mean_size": 5.4, "mean_absolute_difference_in_changes_between_members_as_percent_of_their_mean_size": 21.7}, "r²SCAN-D4 against ωB97M-V": {"on_each_member's_sign": {"agree": 3, "disagree": 0}, "on_each_pair's_order": {"agree": 3, "disagree": 0}, "mean_difference": 0.01, "mean_absolute_difference_as_percent_of_the_mean_size": 2.9, "mean_absolute_difference_in_changes_between_members_as_percent_of_their_mean_size": 17.4}, "B2GP-PLYP-D3(BJ) against ωB97M-V": {"on_each_member's_sign": {"agree": 3, "disagree": 0}, "on_each_pair's_order": {"agree": 3, "disagree": 0}, "mean_difference": 0.06, "mean_absolute_difference_as_percent_of_the_mean_size": 5.7, "mean_absolute_difference_in_changes_between_members_as_percent_of_their_mean_size": 13.0}, "CCSD(T) against ωB97M-V": {"on_each_member's_sign": {"agree": 3, "disagree": 0}, "on_each_pair's_order": {"agree": 3, "disagree": 0}, "mean_difference": 0.0467, "mean_absolute_difference_as_percent_of_the_mean_size": 5.7, "mean_absolute_difference_in_changes_between_members_as_percent_of_their_mean_size": 26.1}}}, {"quantity": "the peak of the total cross section for ionisation by electrons, in Å²", "methods_and_checks": ["The binary-encounter-Bethe (BEB) model, on PySCF's Hartree–Fock orbitals with its threshold moved to DFT's ionisation energy, or on G₀W₀'s levels from ωB97X-D3(BJ). Both have core potentials beyond Ne. On 1 measured peak cross section of a transition metal's compound, BEB on Hartree–Fock's levels is off by 0.30 Å² (2.0%), but that is too few to judge."], "members": [{"member": "HfF2", "BEB on Hartree–Fock's levels": 6.18, "BEB on G₀W₀'s levels": 7.18}, {"member": "HfFCl", "note": "In the reference determinant of CCSD(T), HfFCl is a mixture of spins (⟨S²⟩ is 0.48, against 0.00 for a pure singlet), which makes CCSD(T) less sure.", "BEB on Hartree–Fock's levels": 8.5, "BEB on G₀W₀'s levels": 9.55}, {"member": "HfCl2", "note": "In the reference determinant of CCSD(T), HfCl2 is a mixture of spins (⟨S²⟩ is 0.51, against 0.00 for a pure singlet), which makes CCSD(T) and B2GP-PLYP-D3(BJ) less sure.", "BEB on Hartree–Fock's levels": 11.0, "BEB on G₀W₀'s levels": 12.1}], "agreement": {"BEB on G₀W₀'s levels against BEB on Hartree–Fock's levels": {"on_each_member's_sign": {"agree": 3, "disagree": 0}, "on_each_pair's_order": {"agree": 3, "disagree": 0}, "mean_difference": 1.05, "mean_absolute_difference_as_percent_of_the_mean_size": 12.3, "mean_absolute_difference_in_changes_between_members_as_percent_of_their_mean_size": 2.1}}}, {"quantity": "the mean static electronic polarisability, in Å³", "methods_and_checks": ["ωB97M-V without its VV10 term, in PySCF, with all electrons in x2c-TZVPPall and diffuse functions. The polarisability is the electronic part alone, from the dipole in small static fields. The check that follows covers only the members that are marked as within it. On 16 measured polarisabilities (of hydrides, halides, three metallocenes and OsO4), ωB97M-V is off by a mean of 0.31 Å³ (3.6%), which passes the limit of 6% that was set beforehand, as do its trends."], "members": [{"member": "HfF2", "ωB97M-V": 9.96}, {"member": "HfFCl", "note": "In the reference determinant of CCSD(T), HfFCl is a mixture of spins (⟨S²⟩ is 0.48, against 0.00 for a pure singlet), which makes CCSD(T) less sure.", "ωB97M-V": 11.3}, {"member": "HfCl2", "note": "In the reference determinant of CCSD(T), HfCl2 is a mixture of spins (⟨S²⟩ is 0.51, against 0.00 for a pure singlet), which makes CCSD(T) and B2GP-PLYP-D3(BJ) less sure.", "ωB97M-V": 12.6}]}]}